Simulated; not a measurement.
{"formula": "RbAg2IBr6", "space_group": "P1", "property": "Bader charges", "method": {"name": "r²SCAN+rVV10, with Bader's analysis of the density", "program": "our DFT code", "known_error": "In our tests on over 100 crystals, our DFT code's and VASP's mean charges of an element differed by 0.01 e in the median, and by about 0.3 e at most, in perchlorates, where our DFT code's match a calculation with all the electrons."}, "notes": ["Sites are numbered by element in the order of the structure's list, and are given only where an element's atoms differ by 0.05 e or more.", "A Bader charge is not an oxidation state: in a salt it's usually smaller, and in an alloy it also counts how the atoms share the space.", "Our own script averages the atoms' charges, and gives any maximum of the density on a bond between two like atoms of a non-metal or metalloid to those atoms.", "The values leave out spin–orbit coupling."], "caution": "The crystal's structure or ground state is in some doubt; see the notes after the results.", "values": {"mean_charges_e": {"Rb": 0.86, "Ag": 0.51, "I": 0.73, "Br": -0.44}, "charges_of_unlike_sites_e": {"Br1": -0.57, "Br2": -0.34, "Br3": -0.39, "Br4": -0.59, "Br5": -0.34, "Br6": -0.38}, "mean_basin_volumes_Å3": {"Rb": 29.4, "Ag": 23.1, "I": 31.7, "Br": 35.8}}, "structure": {"cell": {"a": 6.281, "b": 7.007, "c": 8.885, "alpha": 71.52, "beta": 64.77, "gamma": 78.1}, "sites": [["Rb", "1a", 0, 0, 0], ["Ag", "1a", 0.0953, 0.1195, 0.3939], ["Ag", "1a", 0.5586, 0.5518, 0.1992], ["I", "1a", 0.5175, 0.4199, 0.691], ["Br", "1a", 0.0054, 0.4588, 0.1675], ["Br", "1a", 0.3058, 0.7862, 0.6504], ["Br", "1a", 0.2859, 0.3408, 0.5093], ["Br", "1a", 0.4094, 0.9407, 0.1634], ["Br", "1a", 0.7186, 0.483, 0.8861], ["Br", "1a", 0.7438, 0.0366, 0.6962]], "relaxed_in": "r²SCAN+rVV10", "starting_structure": "a calculated one from the Alexandria database"}, "ground_state": {"method": "r²SCAN+rVV10", "program": "our DFT code", "energy_above_hull_meV_per_atom": 76, "magnetic_order": "none"}, "notes_on_the_results": {"notes": ["The basins leave out 4% of the cell, where the density is under 0.001 electrons per bohr³.", "The remaining notes are on the crystal's structure and ground state.", "The crystal's relaxation moved far from the starting structure.", "Started from a learned potential's guess instead, DFT relaxes the crystal into another form, with space group P1 and 32.61 Å³ per atom, which is 4 meV per atom lower.", "At its size, the gap in r²SCAN+rVV10 is typically 20 to 40% too narrow, by our tests, and can be under half the real one."]}, "run_times": {"this_property": ["Our DFT code, r²SCAN+rVV10 single point with Bader charges (10 atoms, 120 k-points): 28 s on 16 vCPUs (Intel Xeon)."]}}